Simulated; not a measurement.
{"formula": "Li4Al3Ge3O12Br", "space_group": "P-43n", "property": "surface energy and band edges", "of": {"face": "(1 0 0)", "terminations": ["4 O, with 2 Li at 0.35 Å beneath it as cut", "2 O, with Al2Ge2Br at 0.84 Å beneath it as cut"]}, "method": {"name": "r²SCAN on a slab", "program": "dft"}, "notes": ["The cut breaks 2.7 Al–O (1.75 Å), 2.7 Ge–O (1.75 Å), 2.7 Li–Br (2.68 Å) and 2.7 Li–O (2.00 Å) bonds per nm², for the two new faces together.", "The slab's two sides differ, so its energy and stress are their means, and any pair of numbers is in the order of the terminations.", "The slab is bare and stoichiometric. A learned potential (PET-OMat) chose its cut.", "The remaining notes are on the crystal's structure and ground state.", "The gap in r²SCAN is typically 20 to 30% too narrow, by our tests."], "caution": "Some of these results are doubtful; see the notes after them.", "structure": {"cell": {"a": 8.645}, "sites": [["Li", "8e", 0.1791, 0.1791, 0.1791], ["Al", "6c", 0.25, 0.5, 0], ["Ge", "6d", 0.25, 0, 0.5], ["O", "24i", 0.0971, 0.3621, 0.6384], ["Br", "2a", 0, 0, 0]], "relaxed_in": "r²SCAN", "starting_structure": "a calculated one from the Materials Project", "slab": {"atoms": 138, "thickness_A": 25.9, "surface_cell": {"a": 8.65, "b": 8.65, "gamma": 90.0}}}, "values": {"mean_surface_energy_J_per_m2": null, "ionisation_energy_eV": null, "electron_affinity_eV": null}, "ground_state": {"method": "r²SCAN", "program": "dft", "energy_above_hull_meV_per_atom": 2, "magnetic_order": "none"}, "notes_on_the_results": {"notes": ["As cut, the slab has an electric field inside, from a polar cut or from charge that passes between its sides, and it wasn't relaxed. Another termination of this face needn't have one. Such a field tilts a slab's levels, and makes its energy depend on its thickness. So its figures are unreliable, and none is given as a value."], "on_the_method": {"known_error": "None applies, since it gives no value."}}, "run_times": {"this_property": ["The learned potential PET-OMat, first guess at the structure, which DFT may not use (46 atoms): 10 s on 4 vCPUs (AMD EPYC).", "The learned potential PET-OMat, screening and relaxations of candidate slabs, 8 runs: from 9 s (at most 128 atoms) to 9.4 min (at most 200 atoms, 6 faces) on 16 vCPUs, summing to 32 min.", "r²SCAN single point, 22 runs: from 13 s (92 atoms, 2 k-points, cell with vacuum) to 19 min (276 atoms, 15 k-points, cell with vacuum) on 16 vCPUs (AMD EPYC), summing to 1.7 h.", "r²SCAN single point, 5 runs (46 atoms): from 20 s (3×3×3 k-mesh) to 75 s (42 k-points) on 4 vCPUs (AMD EPYC), summing to 3.6 min.", "r²SCAN relaxation in a fixed cell, 2 runs (4 k-points, cell with vacuum): 56 s (92 atoms, 8 steps) and 72 s (138 atoms, 7 steps) on 16 vCPUs (AMD EPYC).", "r²SCAN single point with band energies (138 atoms, 6 k-points, bands at 17 k-points, cell with vacuum): 2.5 min on 16 vCPUs (AMD EPYC).", "r²SCAN single point with band energies (46 atoms, 3×3×3 k-mesh, bands at 1 k-point): 17 s on 4 vCPUs (AMD EPYC).", "HSE06 single point with band energies (46 atoms, 3×3×3 k-mesh, bands at 1 k-point): 31 s on 32 vCPUs (AMD EPYC).", "HSE06 single point (92 atoms, 2 k-points, cell with vacuum): 78 s on 16 vCPUs (AMD EPYC).", "Together these used 38 vCPU-hours.", "These runs were for 8 cuts of its faces together."]}}